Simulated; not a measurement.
{"fragment": "NH", "formula": "HN", "covered_by": "NH*, 8 in the cell, or 7.9 a nm²", "face": "Rh(111)", "about": "Part of a network of reactions for the thermal atomic layer deposition of Rh on itself. The slab was cut from the crystal at rev-vdW-DF2's lattice (a = 3.811 Å), and is 6.6 Å thick, with its lowest 50% of atoms held. In rev-vdW-DF2's tests of this slab with Cl, CO and an adatom, a finer k-mesh than the energies' moved an energy of adsorption by up to 0.01 eV (0.6%), a wider cell (where the site was the same) by 0.04 eV (2.1%), and more held layers by 0.06 eV (3.0%), where the percentages are of those energies' mean size. The clean slab has no moment in rev-vdW-DF2, but r²SCAN+rVV10 has a magnetic state that is 3 meV an atom lower, which isn't used.", "method": "Plane-wave PAW DFT in our DFT code. rev-vdW-DF2 made the structures and vibrations, from starts that learned potentials proposed, and r²SCAN+rVV10, optB88-vdW and RPBE are single points on those structures. optB88-vdW is close kin to rev-vdW-DF2, so their agreement shows little. RPBE has no dispersion, so it binds large fragments too weakly, to the slab and to each other. A star marks what is adsorbed. Energies are electronic, with no zero-point energy unless they say so. PET-MAD ran with D3 dispersion. The slab is Rh64, with its lowest 32 atoms held, in a cell of 1.01 nm² by 22.5 Å, with a dipole correction. Its k-mesh is 2×2 shifted for structures and 3×3 shifted for energies, which are extrapolated from a Gaussian smearing of 0.2 eV. Each energy had a search for lower electronic states. rev-vdW-DF2's also tested for a magnet, and the other methods have spin only where it found one. In a bond or a structure the slab's atoms are marked (s) and the layer's (l), and z is from the slab's highest atom under the layer alone. Atoms count as bonded within 1.22 times the sum of their covalent radii plus 0.1 Å, and hollows of different stacking aren't told apart. Wavenumbers are with the slab held still, so by the reduced mass the stretch of a bond to one of its atoms is too low, by up to about half where that atom is much the lighter. The layer is held still too, so the stretch of a heavy atom's bond to one of its light atoms can be several times too low. The layer's copies are spectators, and whatever the equation names is added to them. Every structure has that same count, which stay whole on the slab but are arranged anew, and its energy is taken against the layer alone, as its own search arranged it, which needn't be the lowest way. What is added can squeeze the spectators into the rest of a small cell, which can cost more than on a wide face at this coverage. Only a metal atom that is added, bare or in a complex, may bond to spectators, and not if one of its ligands is their like. Any other bond to one counts as another species, and so as another step. Whether such a layer would form, or last at a process's temperature, isn't tested here.", "the_layer_alone_in_rev-vdW-DF2": {"copies_by_their_bonds": {"N to 3 Rh": 8}}, "known_errors": ["Against 9 binding energies of H, O and small molecules on Ru, Rh and Ir, derived from measurements, the mean absolute error was 0.33 eV (29% of the mean size) in rev-vdW-DF2, 0.49 (43%) in r²SCAN+rVV10, 0.33 (29%) in optB88-vdW and 0.29 (25%) in RPBE. In rev-vdW-DF2, all of them were too strong. RPBE's error is mostly that of NH₃ and two alkanes, which it binds too weakly or not at all. In rev-vdW-DF2, 7 differences between them of over 0.2 eV (0.61 on average) were 25% off, and 100% had the right sign. So rev-vdW-DF2 missed our pass mark (0.2 eV and 25%, with differences under 50% off and 85% right in sign). Trends between faces are barely tested. No measured case had a halogen, a precursor or a large ligand, or was on Mo or a compound.", "That check is of clean faces. Among spectators only two values were checked, water's binding among O on Ru and CO's barrier to burning among O on Rh (with 0.44 of a layer, against the measured 0.5), and the mean absolute error was 0.18 eV (20% of the mean size) in rev-vdW-DF2, 0.33 (37%) in r²SCAN+rVV10, 0.18 (21%) in optB88-vdW and 0.27 (30%) in RPBE. These are too few for a pass.", "A lower arrangement may exist. A fragment that is no step's reactant has seldom had such a start.", "Of 161 random states and tops on covered faces, a search twice as long from another seed found one lower by over 0.1 eV for 29 (18%), by 1.12 eV at most, and only a higher one for 25. It found one for 1 of the 2 that had none.", "In 14 random cases with no spin in the narrower cells, VASP's r²SCAN+rVV10 gave the saddles' heights over their two ends within 0.008 eV of this program's on average (1.0% of their mean size), and 0.04 eV at worst."], "search": "The learned potential PET-MAD relaxed 56 starts, and then 32 changes to the lowest. Some were set aside, as a spectator broke up (2 starts). Another learned potential relaxed the lowest again. DFT relaxed 4 of the proposed structures.", "reaction": "NH3(g) → NH* + H2(g)", "its_energy_eV": {"covered": {"rev-vdW-DF2": 1.19, "r²SCAN+rVV10": 1.12, "optB88-vdW": 1.23, "RPBE": 1.93, "range": "0.81 eV, 59% of their mean size (0.11 eV without RPBE)", "signs": "agree"}, "clean": {"rev-vdW-DF2": -0.25, "r²SCAN+rVV10": -0.28, "optB88-vdW": -0.24, "RPBE": 0.26}}, "rise_from_the_clean_face_eV": {"rev-vdW-DF2": 1.44, "r²SCAN+rVV10": 1.4, "optB88-vdW": 1.48, "RPBE": 1.66, "range": "0.26 eV, 17% of their mean size (0.08 eV without RPBE)", "signs": "agree"}, "in_rev-vdW-DF2": {"bonded": "N to 3 Rh", "bonded_on_the_clean_face": "N to 3 Rh", "bonds_to_the_slab_Å": {"N1–Rh(s)": [1.96, 1.97, 1.97]}, "own_bonds_Å": {"N1–H2": 1.03}, "bader_charge_e": -0.51, "bader_charges_e": {"N1": -0.86, "H2": 0.34}, "work_function_eV": {"the_layer_alone": 2.96, "with_it": 2.81}, "wavenumbers_cm-1": "477 493 544 760 787 3298", "to_the_nearest_spectators_Å": ["N1–N(l) 2.75", "N1–N(l) 2.77", "N1–N(l) 2.83"], "structure_Å": "N1 0.00 0.00 1.10; H2 0.02 0.04 2.13; Rh(s) 0.03 -1.63 0.00; Rh(s) -1.34 0.83 -0.07; Rh(s) 1.37 0.77 -0.08; N(l) 2.75 0.00 1.10; N(l) -1.37 2.41 1.15; N(l) -1.35 -2.49 1.15"}, "run_times": ["a search for a fragment's layers with the learned potential PET-MAD (104 atoms): 1,187 s on 16 vCPUs (AMD EPYC).", "anneals by molecular dynamics, and relaxations with a learned potential, and not DFT (80 atoms): 91 s on one shared H100.", "relaxations with a learned potential, and not DFT, 2 runs (80 to 82 atoms): 1 s each on one shared H100.", "rev-vdW-DF2 relaxation of a slab in our DFT code, 9 runs (80 to 82 atoms): 37 to 57 s each on 16 vCPUs (AMD EPYC).", "rev-vdW-DF2 single point on a slab in our DFT code, with a search for lower electronic states, 3 runs (80 to 82 atoms): 20 to 226 s each on 16 vCPUs (AMD EPYC).", "a search for a fragment's poses with the learned potential PET-MAD (66 atoms): 81 s on 16 vCPUs (AMD EPYC).", "a search for a fragment's poses among spectators with the learned potential PET-MAD (82 atoms): 146 s on 16 vCPUs (AMD EPYC).", "r²SCAN+rVV10 single point on a slab in our DFT code, with a search for lower electronic states, 2 runs (80 to 82 atoms): 98 to 119 s each on 16 vCPUs (AMD EPYC).", "optB88-vdW single point on a slab in our DFT code, with a search for lower electronic states, 2 runs (80 to 82 atoms): 36 to 51 s each on 16 vCPUs (AMD EPYC).", "RPBE single point on a slab in our DFT code, with a search for lower electronic states, 2 runs (80 to 82 atoms): 28 to 30 s each on 16 vCPUs (AMD EPYC).", "rev-vdW-DF2 force constants of an adsorbate by finite differences in our DFT code (82 atoms): 128 s on 16 vCPUs (AMD EPYC)."]}